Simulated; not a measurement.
{"formula": "Nb3Se3S", "space_group": "P6_3/m", "property": "plasma frequency and Fermi velocity", "method": {"name": "r²SCAN", "program": "The DFT code and BoltzTraP2 26.3.1", "known_error": "In our tests on 28 metals, its plasma frequencies missed the measured ones by 13% in the median and were mostly too high, most of all in the magnets Fe and FeSn, at 1.7 and 2.6 times the measured."}, "notes": ["BoltzTraP2 interpolated the bands from 252 irreducible k-points. The sums over the Fermi surface are at 300 K, without spin–orbit coupling. The plasma frequency is Drude's, unscreened. All electrons are taken to have one mean free path λ, which isn't calculated. Correlations that make electrons heavier are left out."], "caution": "Some of these results are doubtful; see the notes after them.", "values": {"plasma_frequency_eV": 1.82, "rms_fermi_velocity_1e5_m_per_s": 2.42, "resistivity_times_mean_free_path_1e-16_ohm_m2": 45.9, "lowest_plasma_frequency_eV": 0.84, "highest_plasma_frequency_eV": 2.92, "resistivity_times_mean_free_path_along_best_axis_1e-16_ohm_m2": 20.0, "resistivity_times_mean_free_path_along_worst_axis_1e-16_ohm_m2": 129}, "structure": {"cell": {"a": 9.945, "c": 3.422}, "sites": [["Nb", "6h", 0.4925, 0.1138, 0.25], ["Se", "6h", 0.3362, 0.2805, 0.25], ["S", "2c", "1/3", "2/3", 0.25]], "relaxed_in": "r²SCAN", "starting_structure": "a calculated one, made by putting other elements into a structure from the Materials Project or the Crystallography Open Database and relaxing it with the learned potential PET-OMat"}, "ground_state": {"method": "r²SCAN", "program": "dft", "energy_above_hull_meV_per_atom": 0, "magnetic_order": "none"}, "notes_on_the_results": {"notes": ["The plasma frequency is 0.84 eV in the ab plane and 2.92 along c, with a root mean square of 1.82. On their own k-mesh, these sums have 0.45 states per eV and atom at the Fermi level.", "The resistivity times λ is 129 × 10⁻¹⁶ Ω m² in the ab plane and 20.0 along c, with a harmonic mean of 45.9.", "Its free electrons move almost only along one direction. Such a metal often opens a gap by a Peierls distortion, which needs a larger cell or less symmetry than the relaxation allows."]}, "run_times": {"this_property": ["r²SCAN single point with band energies, 5 runs (14 atoms, 192 k-points): from 8 s (bands at 40 k-points) to 28 s (bands at 320 k-points) on 16 vCPUs (AMD EPYC), summing to 82 s.", "BoltzTraP2, band interpolation and Boltzmann transport, 3 runs (14 atoms): from 3 s (6 bands, 90 irreducible k-points) to 4 s (5 bands, 40 irreducible k-points) on 4 vCPUs (AMD EPYC), summing to 10 s.", "Together these used 23 vCPU-minutes."]}}